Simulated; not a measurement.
{"formula": "VO(SO4)·5H2O", "space_group": "Pmn2_1", "property": "refractive index and optical absorption", "method": {"name": "r²SCAN+U+rVV10 by independent particles, moved to HSE06's gap, without excitons, local fields, phonons or spin–orbit coupling", "program": "dft", "known_error": "We have no test on magnets, and in our tests on 54 other crystals with direct gaps over 1.2 eV, it missed the refractive index measured below the gap by 3% on average."}, "notes": ["In a magnet one shift for all transitions is crude, and those within an ion's own shell, which colour many such crystals, are missing.", "The onsets share the error of HSE06's gap. In our tests on seven magnetic oxides of Ti or V, HSE06's gap was 0.9 to 2.2 eV wider than the measured one.", "Coordinates of k are in the reciprocal axes of the conventional cell.", "The remaining notes are on the crystal's structure and ground state.", "r²SCAN+U+rVV10 can choose the wrong magnetic order, or give one to a crystal that really has none.", "A U can give moments to a compound with one d electron that really has none, as it does the metal SrVO₃, and VO₂, whose ions really pair."], "caution": "Some of these results are doubtful; see the notes after them.", "values": {"refractive_index_at_long_wavelengths": 1.57, "electronic_permittivity": 2.45, "refractive_index_at_589_nm": 1.58, "refractive_index_at_589_nm_by_polarisation": {"along a": 1.54, "along b": 1.55, "along c": 1.65}, "birefringence_at_long_wavelengths": 0.104, "birefringence_at_589_nm": 0.112, "abbe_number": 61, "onset_of_direct_absorption_at_1_per_μm_eV": 6.09, "onset_above_band_gap_eV": 1.2, "onset_of_direct_absorption_at_10_per_μm_eV": 6.69, "direct_absorption_at_589_nm_per_μm": 0, "efficiency_of_an_ideal_solar_cell_0.5_μm_thick_by_direct_absorption_percent": 0.0}, "measured": ["Measured on VOSO4(H2O)5 (minasragrite, P21/c): refractive index 1.536 (at 589 nm, biaxial crystal)."], "structure": {"cell": {"a": 7.227, "b": 9.188, "c": 5.984}, "sites": [["V", "2a", 0, 0.2135, -0.0122], ["H", "4b", 0.1084, 0.3193, 0.4061], ["H", "4b", 0.1562, 0.989, 0.1863], ["H", "4b", 0.1783, 0.4658, 0.989], ["H", "4b", 0.19, 0.8821, 0.6889], ["H", "4b", 0.2378, 0.6396, 0.3048], ["S", "2a", 0, 0.741, 0.0248], ["O", "2a", 0, 0.1628, 0.7338], ["O", "2a", 0, 0.3332, 0.3114], ["O", "2a", 0, 0.8193, 0.8099], ["O", "2a", 0, 0.8418, 0.2163], ["O", "4b", 0.1676, 0.6466, 0.0387], ["O", "4b", 0.1935, 0.0824, 0.1209], ["O", "4b", 0.2058, 0.3631, 0.9552]], "relaxed_in": "r²SCAN+U+rVV10 (U = 1 eV on V)", "starting_structure": "a calculated one from the Materials Project"}, "ground_state": {"method": "r²SCAN+U+rVV10", "program": "dft", "energy_above_hull_meV_per_atom": 1, "magnetic_order": "ferromagnetic", "kind_of_order_is_decided_in_this_method": false}, "notes_on_the_results": {"notes": ["Every transition is moved up by 1.73 eV, which makes the least direct gap 4.90 eV, as in HSE06. That is also its band gap, to within 0.02 eV.", "The transition across r²SCAN+U+rVV10's least direct gap, at the zone-boundary point k = (0.5, 0.5, 0.5), is forbidden or nearly so: its Kane energy 2|p|²/m is under 0.01 eV. The first transition at that point whose mean Kane energy is 1 eV or more lies 1.97 eV higher.", "Direct absorption that is under 1 per μm, but can still matter in a thick piece, begins at the least direct gap of 4.90 eV.", "Some polarisation reaches 1 per μm at 5.03 eV, but from 5.10 to 6.06 eV none does, and only at 6.18 eV do they all. By axis, it is first reached at 6.18 eV along a, 6.16 eV along b and 5.03 eV along c. In between, the strongest absorption falls back to 0.00 per μm, at 5.26 eV.", "Up to 12 eV, the mean ε₂, smoothed by 0.1 eV, has 6 peaks, of which the lowest in energy and the most prominent are 1.2 at 6.9 eV, 1.4 at 8.1 eV, 1.8 at 8.9 eV and 3.5 at 11.7 eV.", "A weaker band lies below the main absorption, and the onset at 1 per μm may be either's.", "The remaining notes are on the crystal's structure and ground state.", "The magnetic order is undecided, since the lowest states are too close to rank with confidence."]}, "run_times": {"this_property": ["HSE06 single point with band energies (44 atoms, 18 k-points, bands at 8 k-points, spin-polarised): 71 s on 16 vCPUs (AMD EPYC).", "r²SCAN+U+rVV10 single point with independent-particle optics (44 atoms, 96 k-points, 48-point k-mesh for the optics, 201 bands, k·p interpolation between the k-points, spin-polarised): 87 s on 16 vCPUs (AMD EPYC).", "r²SCAN+U+rVV10 single point with independent-particle optics (44 atoms, 96 k-points, 1 k-point for the optics, 71 empty bands, spin-polarised): 1.7 min on 16 vCPUs (AMD EPYC).", "Together these used 69 vCPU-minutes."]}}